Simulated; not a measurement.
{"material": "amorphous SiO₂/largely crystalline HfO₂ with an oxide layer of 50% Cs and 50% Nb", "family": "dipole layers between amorphous silica and largely crystalline hafnia", "design": {"dopant": "Cs", "codopant": "Nb", "share": 50}, "added_cations_1e14_per_cm2": {"Cs": 3.63, "Nb": 3.63}, "method": "Learned potentials made this structure. NEP89 quenched the two films, and PET-MAD relaxed them, and then, with every mass set to 25 u, melted the middle of the stack at 5000 K, held it at 3200 K for 4.5 ps, cooled it to 1400 K in 9 ps and then to 100 K, and relaxed it. r²SCAN at 500 eV (PAW, Γ point, dipole correction) then relaxed it for up to 12 steps, towards 0.12 eV/Å. Atoms tagged 0 stayed where the potentials put them, and those tagged 2 moved as one body. The undoped stacks' and crystalline oxides' values were calculated beforehand in the DFT code, with the same PAW files. A threshold shift is the vacuum step of a blank, which is the same stack with a layer of HfO₂, less this stack's.", "check_against_measurements": "This method missed its check: for six elements, differences between mean shifts were 0.32 V off, where 0.25 was allowed and predicting no change gives 0.44. That supports a large change's direction, and not its size. The other quantities are unchecked. No measured shift was compared for Cs. No measured shift was compared for Nb.", "limits": "There is no silicon channel, gate metal or fixed charge, and the layer was put at the interface by hand. The potentials have no explicit long-range electrostatics. PET-MAD's energies favour large dipoles more than r²SCAN's do, so it probably exaggerates differences between layers. The slab's free faces can set its gap. The melt's height is fixed by an assumed volume for each oxide, which the added thickness mostly repeats.", "note": "This is one small glass. Its step scatters from glass to glass by 0.6 to 1.2 V, depending on the layer, so only the mean of many is a prediction. A state's shares are as the DFT code divides it among the atoms, and another division would give other shares.", "zero_of_the_shifts": "The blank only adds HfO₂ to HfO₂, which should shift nothing, yet its vacuum step lies 0.26 ± 0.05 V from that of the stack with no layer, for an unknown cause. So the zero of these shifts is unsure by about that much, and those from the blank were mostly more negative than the measured ones.", "threshold_shift_of_all_cells_V": {"mean": -1.12, "standard_error": 0.103, "cells": 126, "mean_from_the_stack_with_no_layer": -0.86}, "r2SCAN": {"vacuum_step_hafnia_less_silica_eV": -0.732, "slab_gap_eV": 3.696, "highest_filled_state_shares": {"O": 0.91, "Si": 0.06, "Hf": 0.0, "Nb": 0.0, "Cs": 0.03}, "lowest_empty_state_shares": {"O": 0.33, "Si": 0.01, "Hf": 0.04, "Nb": 0.61, "Cs": 0.0}, "threshold_shift_V": -0.035, "largest_force_left_eV_per_angstrom": 0.099, "dopants": {"Cs": {"effective_coordination_number": 5.51, "oxygen_bond_angstrom": 3.012, "share_of_its_oxygens_on_Si": 0.52, "share_of_its_oxygens_on_Hf": 0.32}, "Nb": {"effective_coordination_number": 4.27, "oxygen_bond_angstrom": 1.913, "share_of_its_oxygens_on_Si": 0.31, "share_of_its_oxygens_on_Hf": 0.38}}, "Si_O_Si_bridges": 45, "oxygens_on_one_Si": 6, "O_O_bonds": 0}, "structure_from_the_learned_potentials": {"cell_angstrom": [10.5, 10.5, 30.0], "elements": "O Si Si O O Si Si O O Si O O O O O O Si Si O O O O O Si O O O O O Si O O Si Si Si O O O O O Si O Si O O Si O Si O O O O O O Si Si Si O Si O Si O O O O O Si Si Si O O O O O Hf O O O O O Hf O Hf O Hf O O O O Hf O O O O O Hf O Hf Hf O Hf O O Hf Hf O O O O Hf O O Hf O O Hf Hf O Hf Hf O Hf Hf O O O Hf O O O O Hf O Hf O O Hf Hf O O O O O O O O O Nb O O O O O O Nb O Cs Nb Cs Nb O Cs O Cs", "tags": "10001001011011011111001100001111101001110010110010011001110010110010011122221221212122121122222112222121121211221221121211111121211221122211111111111111111111111111", "positions_angstrom": [[1.102, 4.09, 10.356], [0.858, 0.258, 6.516], [0.683, 7.931, 6.168], [0.767, 7.976, 7.798], [7.131, 1.81, 10.476], [5.648, 7.048, 6.422], [1.409, 3.101, 6.581], [4.066, 6.202, 12.45], [6.904, 7.275, 5.37], [3.262, 1.704, 11.945], [0.546, 10.105, 12.865], [8.52, 2.298, 8.043], [7.302, 1.81, 13.224], [6.68, 10.244, 11.91], [2.857, 6.079, 7.888], [2.964, 0.131, 12.298], [2.53, 6.515, 12.079], [6.474, 1.363, 11.904], [9.17, 9.822, 14.693], [1.697, 9.455, 10.308], [10.346, 3.455, 6.323], [1.143, 9.414, 5.634], [2.403, 2.779, 12.886], [0.114, 0.082, 14.398], [4.306, 6.373, 5.766], [8.108, 4.556, 6.822], [7.948, 8.412, 7.455], [8.141, 2.042, 5.57], [8.021, 7.99, 10.99], [7.894, 2.818, 9.483], [9.901, 6.079, 10.933], [2.348, 6.416, 10.461], [5.396, 6.393, 11.468], [8.178, 8.204, 5.834], [6.699, 8.931, 10.973], [1.36, 10.481, 8.039], [1.685, 6.778, 5.64], [2.68, 1.924, 10.442], [6.402, 9.42, 9.455], [2.112, 8.047, 12.492], [8.206, 0.493, 6.124], [6.148, 6.028, 7.571], [10.174, 4.456, 10.98], [6.993, 0.261, 7.219], [1.737, 5.433, 13.0], [1.77, 9.555, 11.938], [1.627, 2.932, 8.168], [8.802, 3.104, 6.647], [9.997, 8.553, 9.639], [5.395, 8.51, 7.152], [6.852, 3.969, 9.073], [9.091, 3.541, 10.264], [4.859, 6.314, 9.892], [9.749, 0.4, 6.638], [2.838, 5.842, 6.294], [2.229, 3.231, 9.612], [9.097, 7.226, 10.02], [6.616, 5.55, 11.902], [6.639, 9.308, 7.887], [1.596, 1.596, 5.948], [1.234, 3.891, 13.313], [2.412, 4.269, 6.008], [5.539, 8.042, 11.626], [4.891, 1.825, 12.021], [9.667, 7.594, 5.644], [8.064, 9.692, 5.129], [3.428, 5.788, 9.389], [0.899, 9.18, 8.889], [7.376, 5.182, 8.139], [8.388, 6.231, 8.921], [10.306, 3.894, 12.507], [3.524, 4.175, 9.51], [4.641, 6.556, 23.06], [4.311, 8.306, 24.871], [3.162, 10.056, 24.445], [7.119, 4.806, 24.824], [3.567, 9.953, 19.278], [9.564, 8.309, 24.868], [7.162, 10.06, 22.865], [8.598, 4.744, 20.832], [0.498, 1.306, 23.338], [3.94, 3.188, 19.315], [5.755, 4.805, 23.346], [6.086, 4.722, 21.048], [3.165, 3.056, 24.442], [1.867, 4.812, 24.821], [3.068, 8.841, 16.947], [7.168, 6.55, 22.863], [6.069, 9.952, 19.206], [7.445, 10.083, 20.706], [4.638, 3.056, 23.052], [4.637, 10.059, 23.06], [9.889, 6.56, 23.055], [1.866, 1.306, 24.811], [9.563, 4.812, 24.871], [2.166, 10.07, 20.784], [0.77, 8.381, 21.191], [8.418, 6.556, 24.448], [5.753, 1.308, 23.349], [9.561, 1.302, 24.866], [8.416, 3.057, 24.453], [6.15, 6.783, 19.323], [1.913, 3.06, 22.858], [2.386, 3.161, 20.799], [4.852, 5.051, 19.472], [7.168, 3.057, 22.866], [0.926, 3.052, 19.506], [9.889, 3.06, 23.062], [0.704, 1.057, 21.122], [10.105, 1.358, 19.373], [9.882, 10.056, 23.05], [7.122, 8.306, 24.816], [10.18, 4.811, 19.413], [1.913, 10.053, 22.858], [1.917, 6.556, 22.858], [7.474, 2.966, 20.625], [7.541, 6.518, 20.739], [4.307, 1.311, 24.87], [4.771, 8.336, 19.731], [3.165, 6.555, 24.446], [0.809, 4.914, 21.191], [4.707, 1.228, 19.376], [2.192, 6.58, 20.749], [6.599, 10.251, 15.235], [0.875, 6.637, 19.228], [3.306, 8.305, 21.143], [0.504, 4.81, 23.344], [3.363, 4.929, 21.012], [1.87, 8.308, 24.815], [1.303, 10.3, 15.477], [8.565, 8.3, 21.01], [8.416, 10.056, 24.447], [7.119, 1.31, 24.826], [10.044, 8.268, 19.61], [6.044, 8.382, 21.284], [4.309, 4.802, 24.865], [0.502, 8.31, 23.34], [5.751, 8.308, 23.346], [8.978, 9.998, 19.162], [6.004, 1.31, 21.152], [5.892, 4.664, 17.731], [1.019, 9.956, 18.933], [8.91, 6.617, 19.127], [3.294, 1.314, 20.91], [8.43, 4.073, 16.133], [3.462, 1.156, 17.468], [8.892, 3.072, 18.989], [2.202, 10.324, 17.277], [0.87, 3.783, 14.881], [10.04, 1.606, 14.53], [0.304, 1.641, 17.368], [3.643, 6.656, 19.178], [5.908, 2.577, 15.86], [6.45, 2.323, 18.866], [10.113, 3.046, 16.274], [0.195, 4.391, 17.396], [3.322, 4.08, 16.315], [6.956, 3.206, 17.114], [8.529, 6.141, 13.758], [7.891, 0.864, 14.84], [8.335, 1.641, 16.518], [7.474, 8.18, 16.956], [8.586, 1.324, 20.877], [4.377, 8.803, 14.357]]}, "structure_after_r2SCAN": {"cell_angstrom": [10.5, 10.5, 30.0], "elements": "O Si Si O O Si Si O O Si O O O O O O Si Si O O O O O Si O O O O O Si O O Si Si Si O O O O O Si O Si O O Si O Si O O O O O O Si Si Si O Si O Si O O O O O Si Si Si O O O O O Hf O O O O O Hf O Hf O Hf O O O O Hf O O O O O Hf O Hf Hf O Hf O O Hf Hf O O O O Hf O O Hf O O Hf Hf O Hf Hf O Hf Hf O O O Hf O O O O Hf O Hf O O Hf Hf O O O O O O O O O Nb O O O O O O Nb O Cs Nb Cs Nb O Cs O Cs", "tags": "10001001011011011111001100001111101001110010110010011001110010110010011122221221212122121122222112222121121211221221121211111121211221122211111111111111111111111111", "positions_angstrom": [[1.174, 4.061, 10.348], [0.858, 0.258, 6.516], [0.683, 7.931, 6.168], [0.767, 7.976, 7.798], [7.199, 1.763, 10.426], [5.648, 7.048, 6.422], [1.409, 3.101, 6.581], [4.133, 6.156, 12.398], [6.904, 7.275, 5.37], [3.382, 1.69, 11.841], [0.61, 10.148, 12.737], [8.52, 2.298, 8.043], [7.476, 1.805, 13.124], [6.729, 10.211, 11.895], [2.857, 6.079, 7.888], [3.061, 0.133, 12.212], [2.609, 6.544, 12.038], [6.583, 1.336, 11.874], [9.34, 9.938, 14.677], [1.754, 9.421, 10.266], [10.346, 3.455, 6.323], [1.143, 9.414, 5.634], [2.549, 2.812, 12.734], [0.258, 0.168, 14.285], [4.306, 6.373, 5.766], [8.108, 4.556, 6.822], [7.948, 8.412, 7.455], [8.141, 2.042, 5.57], [8.062, 7.958, 10.977], [7.918, 2.832, 9.478], [9.963, 6.06, 10.879], [2.394, 6.441, 10.428], [5.449, 6.351, 11.41], [8.178, 8.204, 5.834], [6.746, 8.901, 10.962], [1.36, 10.481, 8.039], [1.685, 6.778, 5.64], [2.807, 1.892, 10.334], [6.42, 9.396, 9.455], [2.23, 8.075, 12.47], [8.206, 0.493, 6.124], [6.148, 6.028, 7.571], [10.239, 4.44, 10.948], [6.993, 0.261, 7.219], [1.787, 5.461, 12.908], [1.856, 9.562, 11.886], [1.627, 2.932, 8.168], [8.802, 3.104, 6.647], [10.007, 8.562, 9.637], [5.395, 8.51, 7.152], [6.852, 3.969, 9.073], [9.13, 3.552, 10.24], [4.895, 6.335, 9.843], [9.749, 0.4, 6.638], [2.838, 5.842, 6.294], [2.3, 3.222, 9.578], [9.134, 7.209, 9.998], [6.656, 5.465, 11.79], [6.639, 9.308, 7.887], [1.596, 1.596, 5.948], [1.372, 3.897, 13.192], [2.412, 4.269, 6.008], [5.606, 7.99, 11.608], [5.002, 1.811, 11.989], [9.667, 7.594, 5.644], [8.064, 9.692, 5.129], [3.462, 5.799, 9.367], [0.899, 9.18, 8.889], [7.376, 5.182, 8.139], [8.407, 6.227, 8.898], [10.398, 3.88, 12.473], [3.577, 4.186, 9.478], [5.092, 6.623, 22.775], [4.762, 8.372, 24.586], [3.613, 10.123, 24.16], [7.57, 4.873, 24.54], [3.962, 10.02, 18.983], [10.015, 8.376, 24.583], [7.613, 10.126, 22.581], [9.028, 4.816, 20.594], [0.949, 1.373, 23.054], [4.296, 3.265, 18.983], [6.206, 4.872, 23.062], [6.504, 4.786, 20.742], [3.616, 3.122, 24.158], [2.318, 4.878, 24.536], [3.275, 8.907, 16.696], [7.619, 6.617, 22.579], [6.468, 10.038, 18.917], [7.846, 10.155, 20.419], [5.089, 3.123, 22.767], [5.088, 10.126, 22.776], [10.34, 6.626, 22.77], [2.317, 1.373, 24.526], [10.014, 4.878, 24.587], [2.591, 10.131, 20.508], [1.208, 8.446, 20.912], [8.869, 6.623, 24.163], [6.204, 1.375, 23.065], [10.012, 1.369, 24.582], [8.867, 3.124, 24.168], [6.553, 6.831, 19.033], [2.364, 3.127, 22.574], [2.809, 3.249, 20.511], [5.244, 5.116, 19.166], [7.619, 3.124, 22.582], [1.27, 3.103, 19.32], [10.34, 3.127, 22.778], [1.123, 1.095, 20.868], [10.504, 1.403, 19.155], [10.333, 10.123, 22.765], [7.573, 8.373, 24.532], [10.595, 4.894, 19.172], [2.364, 10.12, 22.573], [2.368, 6.622, 22.574], [7.883, 3.052, 20.382], [7.95, 6.583, 20.457], [4.758, 1.378, 24.586], [5.184, 8.408, 19.439], [3.616, 6.622, 24.161], [1.27, 4.996, 20.916], [5.089, 1.302, 19.08], [2.62, 6.66, 20.458], [6.831, 10.331, 15.278], [1.269, 6.714, 18.969], [3.75, 8.373, 20.858], [0.954, 4.877, 23.059], [3.807, 5.011, 20.719], [2.32, 8.375, 24.53], [1.543, 10.401, 15.252], [8.99, 8.361, 20.754], [8.867, 10.122, 24.162], [7.57, 1.377, 24.541], [10.44, 8.341, 19.36], [6.477, 8.446, 20.981], [4.76, 4.869, 24.581], [0.953, 8.377, 23.055], [6.202, 8.374, 23.062], [9.358, 10.06, 18.91], [6.423, 1.368, 20.874], [6.233, 4.732, 17.363], [1.393, 10.04, 18.705], [9.305, 6.682, 18.864], [3.708, 1.393, 20.609], [8.848, 4.208, 15.99], [3.866, 1.199, 17.155], [9.262, 3.174, 18.697], [2.511, 10.439, 17.025], [1.194, 3.761, 14.775], [10.224, 1.709, 14.379], [0.771, 1.67, 17.181], [4.048, 6.728, 18.874], [6.554, 2.544, 15.581], [6.818, 2.469, 18.648], [10.489, 3.077, 16.163], [0.639, 4.447, 17.212], [3.904, 3.91, 15.726], [7.429, 3.325, 16.942], [8.572, 6.054, 13.634], [8.037, 1.016, 14.851], [8.768, 1.731, 16.511], [7.893, 8.092, 16.654], [8.996, 1.405, 20.609], [4.617, 8.934, 14.221]]}, "run_times": ["melt and quench of 2 cells with the learned potential PET-MAD, 64 runs (164 atoms): 2,175 to 7,073 s each on 4 vCPUs (AMD EPYC, Intel Xeon).", "r²SCAN relaxation, 127 runs (164 atoms): 113 to 1,420 s each on 16 vCPUs (AMD EPYC, Intel Xeon).", "HSE06 single point, 4 runs (164 atoms): 481 to 994 s each on 16 vCPUs (AMD EPYC, Intel Xeon)."]}